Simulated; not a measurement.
{"formula": "Ca3UN4", "space_group": "P2/c", "property": "orbital make-up of the electronic states", "method": {"name": "r²SCAN, with Löwdin's projections of the states", "program": "our DFT code", "known_error": "In our tests on 61 crystals, our DFT code and VASP agreed within 0.05 eV on a centre and 1 point on a share nine times in ten, but another choice of orbitals often changes a share by 10 to 60% of itself, and typically moves a centre by 0.1 eV, or by 0.3 for an early metal's d and 0.7 for a metal's p."}, "notes": ["Our DFT code projects the states on free atoms' orbitals, made orthogonal by Löwdin's method, and our own script averages over energy, so counts and shares are approximate.", "A shell's centre is the mean energy of the middle 80% of its filled states, over all its element's atoms, and its marks are the means around their 10% and 90% points. Its count includes its share of the bonds, so a formally empty shell has one too.", "What a shell has below the lowest energy that is counted, as in the 2s bands of N, O and F, is left out, so its count can be short.", "Energies are from the valence-band top, and states are counted down to −12 eV. A shell may have gaps between its marks, so its centre is a mean and needn't be a level. Weight in a distant band can pull a mark far out, and the centre too.", "In reality the 5f states of U are much changed by spin–orbit coupling and by correlation, which are left out, so their figures are only a rough guide.", "The shares of the highest filled and the lowest empty state are means over any states that are degenerate with them. Those within 0.3 eV can differ, since a flatter band nearby can outweigh that state.", "The rest of the states lies in shells that aren't named, such as most elements' outer s, or in no orbital, as between the atoms. Most metals' empty p shells aren't projected on, so their neighbours' counts and shares take in part of that weight.", "The empty d shell of Ca is projected on for the shares, and not for the counts.", "The d shells of Ca and U are wide enough to take in part of the neighbours' states, so their weight in the filled states can be too high.", "The remaining notes are on the crystal's structure and ground state.", "In our tests against measurement, r²SCAN bound U₂N₃ too strongly, by 0.12 to 0.15 eV per atom, though it had UN's formation energy right.", "The gap in r²SCAN is typically 20 to 30% too narrow, by our tests.", "With spin–orbit coupling a gap in r²SCAN is usually too narrow, so it needn't be nearer the real one than the gap without."], "structure": {"cell": {"a": 6.047, "b": 6.913, "c": 6.064, "beta": 110.71}, "sites": [["Ca", "2e", 0, 0.118, 0.25], ["Ca", "2e", 0, 0.6257, 0.25], ["Ca", "2f", 0.5, 0.8762, 0.25], ["U", "2f", 0.5, 0.3702, 0.25], ["N", "4g", 0.2673, 0.1529, 0.034], ["N", "4g", 0.2939, 0.4007, 0.5027]], "relaxed_in": "r²SCAN", "starting_structure": "a guess, made by putting other elements into another crystal's structure, and relaxing or resizing it with learned potentials"}, "values": {"filled_shells": {"U 6d": {"electrons_per_atom": 2.1, "centre_eV": -2.31, "lower_mark_eV": -4.2, "upper_mark_eV": -1.1}, "U 5f": {"electrons_per_atom": 2.6, "centre_eV": -1.02, "lower_mark_eV": -2.9, "upper_mark_eV": -0.2}, "N 2p": {"electrons_per_atom": 4.3, "centre_eV": -1.31, "lower_mark_eV": -2.7, "upper_mark_eV": -0.2}}, "shares_within_0.3_eV_of_the_valence_band_top_percent": {"N 2p": 68, "U 5f": 12, "Ca 3d": 11, "U 6d": 1, "the rest": 7}, "shares_within_0.3_eV_of_the_conduction_band_bottom_percent": {"U 5f": 91, "Ca 3d": 7, "N 2p": 1, "U 6d": 1, "the rest": 1}, "shares_of_the_highest_filled_state_percent": {"N 2p": 71, "Ca 3d": 12, "U 5f": 9, "the rest": 7}, "shares_of_the_lowest_empty_state_percent": {"U 5f": 88, "Ca 3d": 11, "N 2p": 1, "the rest": 1}}, "ground_state": {"method": "r²SCAN", "program": "our DFT code", "energy_above_hull_meV_per_atom": 0, "magnetic_order": "none"}, "run_times": {"this_property": ["Our DFT code, r²SCAN single point with density of states, 2 runs (16 atoms, 100 k-points, 800-point k-mesh for the density of states): 50 to 53 s each on 16 vCPUs (Intel Xeon).", "Of these, the runs added for the analysis of the shells (methods run: r²SCAN) used 13 vCPU-minutes.", "Of these, the runs added for the analysis of the band edges (methods run: r²SCAN) used 14 vCPU-minutes.", "A calculation may also rest on runs that weren't added for it."]}}